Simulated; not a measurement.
{"series": "Capture at the levels of S_O–H_i in monoclinic HfO₂", "what_changes": "the charge", "about": "These values are gathered from the members' own records, and the series may have further members that aren't given here. A pair of members is compared in the methods that have both. The methods disagree on it if two put it in opposite orders, each by more than any stated margin, and it's otherwise too close to tell if one is within that margin. Signs are counted likewise. A percentage is null where the mean size is within the margin. Agreement between methods doesn't show that they're right.", "quantities": [{"quantity": "the level above the valence band, in eV", "methods_and_checks": ["DFT, in supercells of 120 to 224 sites, with the screened hybrid HSE06, r²SCAN with 1/ε∞ of exact exchange (DD-r²SCAN), the middle-range hybrid HISS and plain r²SCAN. Each has its own band edges and its own curves, along the line between the two charges' minima. A small v is a vacancy. HSE06's levels passed their lab check, missing 55 measured ones, mostly in Si, Ge and GaN, by 0.13 eV on average (10% of the gap), while HISS's and r²SCAN's failed it. HSE06's differences within a host missed by 0.14 eV, nearly their own mean size, its only three in oxides were about 0.4 eV too shallow, and no gate oxide or silicon nitride was checked."], "members": [{"member": "(+3/+2)", "note": "It lies on site 2 of O's 2 kinds (3 Hf at a mean 2.08 Å in the crystal). +2 is never the stable charge. Its own record has further notes. In S_O–H_i(+3), S has left its site. In S_O–H_i(+2), S has left its site.", "HSE06": 2.33, "DD-r²SCAN": 2.68, "HISS": 2.95, "r²SCAN": 1.39}, {"member": "(+2/+1)", "note": "It lies on site 2 of O's 2 kinds (3 Hf at a mean 2.08 Å in the crystal). +2 is never the stable charge. Its own record has further notes. In S_O–H_i(+2), S has left its site.", "HSE06": 1.37, "DD-r²SCAN": 1.78, "HISS": 1.83}, {"member": "(+1/0)", "note": "It lies on site 2 of O's 2 kinds (3 Hf at a mean 2.08 Å in the crystal). 0 is never the stable charge.", "HSE06": 5.37, "DD-r²SCAN": 5.89, "HISS": 6.11, "r²SCAN": 4.53}, {"member": "(0/-1)", "note": "It lies on site 2 of O's 2 kinds (3 Hf at a mean 2.08 Å in the crystal). 0 is never the stable charge.", "HSE06": 2.77, "DD-r²SCAN": 3.25, "HISS": 3.35, "r²SCAN": 2.06}]}, {"quantity": "the mean of the two charges' relaxation energies, in eV", "methods_and_checks": ["DFT, in supercells of 120 to 224 sites, with the screened hybrid HSE06, r²SCAN with 1/ε∞ of exact exchange (DD-r²SCAN), the middle-range hybrid HISS and plain r²SCAN. Each has its own band edges and its own curves, along the line between the two charges' minima. A small v is a vacancy. These missed their lab check: 20 in HSE06, mostly in GaN, were too large by 0.17 eV on average (53% of their mean), as an offset and not a factor, though changes within a host were good to 28%."], "members": [{"member": "(+3/+2)", "note": "It lies on site 2 of O's 2 kinds (3 Hf at a mean 2.08 Å in the crystal). +2 is never the stable charge. Its own record has further notes. In S_O–H_i(+3), S has left its site. In S_O–H_i(+2), S has left its site.", "HSE06": 2.36, "DD-r²SCAN": 2.46, "HISS": 2.61, "r²SCAN": 2.13}, {"member": "(+2/+1)", "note": "It lies on site 2 of O's 2 kinds (3 Hf at a mean 2.08 Å in the crystal). +2 is never the stable charge. Its own record has further notes. In S_O–H_i(+2), S has left its site.", "HSE06": 1.27, "DD-r²SCAN": 1.33, "HISS": 1.4, "r²SCAN": 1.08}, {"member": "(+1/0)", "note": "It lies on site 2 of O's 2 kinds (3 Hf at a mean 2.08 Å in the crystal). 0 is never the stable charge. HSE06's, DD-r²SCAN's, HISS's and r²SCAN's rest on an extended curve.", "HSE06": 0.86, "DD-r²SCAN": 0.97, "HISS": 0.98}, {"member": "(0/-1)", "note": "It lies on site 2 of O's 2 kinds (3 Hf at a mean 2.08 Å in the crystal). 0 is never the stable charge.", "HSE06": 1.72, "DD-r²SCAN": 1.77, "HISS": 1.88, "r²SCAN": 1.55}]}, {"quantity": "the classical barrier to capturing an electron, in eV, where the level is in the gap and the curves give one under 2.5", "methods_and_checks": ["DFT, in supercells of 120 to 224 sites, with the screened hybrid HSE06, r²SCAN with 1/ε∞ of exact exchange (DD-r²SCAN), the middle-range hybrid HISS and plain r²SCAN. Each has its own band edges and its own curves, along the line between the two charges' minima. A small v is a vacancy. These missed their lab check: half of 16 in HSE06 were 0.12 to 2.3 eV where the measured activation energy is under 0.09, so a high one doesn't show that the real capture is slow."], "members": [{"member": "(+3/+2)", "note": "It lies on site 2 of O's 2 kinds (3 Hf at a mean 2.08 Å in the crystal). +2 is never the stable charge. Its own record has further notes. In S_O–H_i(+3), S has left its site. In S_O–H_i(+2), S has left its site. HSE06's is 0.2 to 0.4, by where the extension begins. r²SCAN's rests on an extended curve. In HSE06 the range of the electron's barrier includes an extension from a point at which two orbitals seem to mix, which tends to be too high."}, {"member": "(+2/+1)", "note": "It lies on site 2 of O's 2 kinds (3 Hf at a mean 2.08 Å in the crystal). +2 is never the stable charge. Its own record has further notes. In S_O–H_i(+2), S has left its site. HSE06's and r²SCAN's rest on an extended curve."}, {"member": "(+1/0)", "note": "It lies on site 2 of O's 2 kinds (3 Hf at a mean 2.08 Å in the crystal). 0 is never the stable charge. HSE06's, DD-r²SCAN's, HISS's and r²SCAN's rest on an extended curve.", "HSE06": 0.06, "DD-r²SCAN": 0.01, "HISS": 0.05}, {"member": "(0/-1)", "note": "It lies on site 2 of O's 2 kinds (3 Hf at a mean 2.08 Å in the crystal). 0 is never the stable charge. DD-r²SCAN's rests on an extended curve.", "r²SCAN": 0.09}]}, {"quantity": "the classical barrier to capturing a hole, in eV, where the level is in the gap and the curves give one under 2.5", "methods_and_checks": ["DFT, in supercells of 120 to 224 sites, with the screened hybrid HSE06, r²SCAN with 1/ε∞ of exact exchange (DD-r²SCAN), the middle-range hybrid HISS and plain r²SCAN. Each has its own band edges and its own curves, along the line between the two charges' minima. A small v is a vacancy. These missed their lab check: half of 16 in HSE06 were 0.12 to 2.3 eV where the measured activation energy is under 0.09, so a high one doesn't show that the real capture is slow."], "members": [{"member": "(+3/+2)", "note": "It lies on site 2 of O's 2 kinds (3 Hf at a mean 2.08 Å in the crystal). +2 is never the stable charge. Its own record has further notes. In S_O–H_i(+3), S has left its site. In S_O–H_i(+2), S has left its site.", "HSE06": 0.0, "DD-r²SCAN": 0.0, "HISS": 0.0}, {"member": "(+2/+1)", "note": "It lies on site 2 of O's 2 kinds (3 Hf at a mean 2.08 Å in the crystal). +2 is never the stable charge. Its own record has further notes. In S_O–H_i(+2), S has left its site.", "HSE06": 0.02, "r²SCAN": 0.02}, {"member": "(+1/0)", "note": "It lies on site 2 of O's 2 kinds (3 Hf at a mean 2.08 Å in the crystal). 0 is never the stable charge. HSE06's is over 2.5."}, {"member": "(0/-1)", "note": "It lies on site 2 of O's 2 kinds (3 Hf at a mean 2.08 Å in the crystal). 0 is never the stable charge. HSE06's, DD-r²SCAN's and HISS's rest on an extended curve."}]}]}